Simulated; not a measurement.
{"formula": "Tl2MoCl2F4", "space_group": "C2/m", "property": "a calculation that gave no result", "of": {"calculation": "magnetocrystalline anisotropy", "settings": {"functional": "r2SCAN", "self-consistent": false}}, "method": {"name": "magnetocrystalline anisotropy, for the crystal as relaxed in r²SCAN+U (U = 2.7 eV on Mo)", "program": "dft"}, "notes": ["The remaining notes are on the crystal's structure and ground state.", "The gap in r²SCAN+U may be too narrow, but a U on Mo or W can also open a gap in a crystal that is really a metal.", "r²SCAN+U can choose the wrong magnetic order, or give one to a crystal that really has none."], "caution": "The crystal's structure or ground state is in some doubt; see the notes after the results.", "structure": {"cell": {"a": 11.736, "b": 6.208, "c": 5.209, "beta": 94.07}, "sites": [["Tl", "4i", 0.3552, 0, 0.3362], ["Mo", "2a", 0, 0, 0], ["Cl", "4i", 0.1869, 0, 0.8158], ["F", "8j", 0.0536, 0.2249, 0.2369]], "relaxed_in": "r²SCAN+U (U = 2.7 eV on Mo)", "starting_structure": "a calculated one, made by putting other elements into a structure from the Materials Project or the Crystallography Open Database and relaxing it with the learned potential PET-OMat"}, "ground_state": {"method": "r²SCAN+U", "program": "dft", "energy_above_hull_meV_per_atom": 0, "magnetic_order": "antiferromagnetic", "kind_of_order_is_decided_in_this_method": false}, "notes_on_the_results": {"notes": ["The anisotropy is not settled, since second variation couldn't be solved, and self-consistent runs alone aren't made for an order of so low a symmetry. The finest k-mesh has 30 points, with a smearing of 0.05 eV.", "The remaining notes are on the crystal's structure and ground state.", "The magnetic order is undecided, since the lowest states are too close to rank with confidence.", "The gap depends on the order: in r²SCAN+U and on the same k-points, another state, with a net moment of 2.0 μB per formula unit, has a gap that is 0.09 eV narrower."]}, "run_times": {"this_calculation": ["r²SCAN single point with force-theorem magnetic anisotropy, stopped by an error (18 atoms, 30 k-points, spin-polarised): 68 s on 16 vCPUs (Intel Xeon).", "r²SCAN single point (18 atoms, 30 k-points, spin-polarised): 39 s on 4 vCPUs (Intel Xeon).", "pymatgen, Ewald sums of magnetic dipoles: 1 s on 4 vCPUs (Intel Xeon).", "Together these used 21 vCPU-minutes."]}}